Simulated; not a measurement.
{"formula": "Rb4Ce3BiTe8", "space_group": "R-3m", "property": "relaxed structure and formation energy", "method": {"name": "r²SCAN+rVV10", "program": "dft"}, "notes": ["A learned potential took the relaxation's first steps, and DFT finished it. No distortion of lower symmetry was looked for, except any that an order of spins or orbitals brings, so the crystal may be unstable against one.", "The values with spin–orbit coupling rest on a further run, with no atom moved and the spins started along c. All the others leave it out. In our tests on four compounds of Pb, formation energies lay 0.12 eV per atom below measured enthalpies on average without the coupling, and 0.03 below with it.", "The hull is built from a list of measured and predicted phases of these elements, in the same method. Most of those were relaxed by a learned potential and then loosely by DFT, which in a few left the potential's cell as it was.", "Without spin–orbit coupling, which lowers free atoms of Tl, Pb, Bi and Po, the cohesive energy is too high.", "A label such as Rb1 counts that element's sites, in the structure's order.", "The formation energy is relative to bcc Rb, fcc Ce, rhombohedral Bi and trigonal Te.", "Our list of phases has no other structure of this formula, so none was compared.", "r²SCAN leaves the 4f electron of trivalent Ce at the Fermi level, which can make an insulator a metal. A partly filled 4f shell has several states in r²SCAN, and a calculation can end in one that is up to 0.1 eV per atom above the lowest.", "With spin–orbit coupling a gap in r²SCAN+rVV10 is usually too narrow, so it needn't be nearer the real one than the gap without.", "r²SCAN+rVV10 can choose the wrong magnetic order, or give one to a crystal that really has none.", "The moment on Ce is the spin alone, without the orbital moment, which opposes the spin and is usually larger."], "caution": "Some of these results are doubtful; see the notes after them.", "structure": {"cell": {"a": 9.301, "c": 25.256}, "sites": [["Rb", "3a", 0, 0, 0], ["Rb", "9e", 0.5, 0, 0], ["Ce", "9d", 0.5, 0, 0.5], ["Bi", "3b", 0, 0, 0.5], ["Te", "6c", 0, 0, 0.2362], ["Te", "18h", 0.1648, 0.8352, 0.569]], "relaxed_in": "r²SCAN+rVV10", "before_relaxation": {"source": "a calculated one from the Alexandria database", "space_group": "R-3m", "cell": {"a": 9.382, "c": 25.582}, "sites": [["Rb", "3a", 0, 0, 0], ["Rb", "9e", 0.5, 0, 0], ["Ce", "9d", 0.5, 0, 0.5], ["Bi", "3b", 0, 0, 0.5], ["Te", "6c", 0, 0, 0.2347], ["Te", "18h", 0.1657, 0.8343, 0.5677]]}}, "values": {"formation_energy_eV_per_atom": -1.424, "energy_above_hull_meV_per_atom": 6, "cohesive_energy_eV_per_atom": 3.86, "band_gap_eV": 0.89, "density_g_per_cm3": 5.24, "volume_Å3_per_atom": 39.42, "magnetic_order": "ferromagnetic", "kind_of_order_is_decided_in_this_method": false, "net_moment_μB_per_formula_unit": 3.0, "formation_energy_with_spin_orbit_eV_per_atom": -1.402, "band_gap_with_spin_orbit_eV": 0.7, "dimensions_of_bonding": 3, "is_polar": false, "nearest_neighbours_Å": {"Bi–Te": 3.18, "Ce–Te": 3.21, "Rb–Te": 3.64}, "neighbours": {"Rb1": "6 Te at 3.67 Å [RbTe₆ octahedron, angles 80 to 100°]", "Rb2": "6 Te at 3.64 Å [RbTe₆ octahedron, angles 78 to 102°]", "Ce": "6 Te at 3.21 Å [CeTe₆ octahedron, angles 86 to 94°]", "Bi": "6 Te at 3.18 Å [BiTe₆ octahedron]", "Te1": "3 Ce at 3.21 Å and 3 Rb at 3.64 Å", "Te2": "1 Bi at 3.18 Å, 2 Ce at 3.21 Å and 3 Rb (2 at 3.64 and 1 at 3.67 Å)"}, "lowest_mixture_of_other_formulas": [{"formula": "RbCeTe2", "space_group": "R-3m", "share_of_atoms": 0.75, "formation_energy_eV_per_atom": -1.664, "structure_is_from": "the Materials Project"}, {"formula": "RbBiTe2", "space_group": "R-3m", "share_of_atoms": 0.25, "formation_energy_eV_per_atom": -0.727, "structure_is_by_analogy": true}], "energy_above_that_mixture_meV_per_atom": 6}, "notes_on_the_results": {"notes": ["Through its 6 Te, Ce shares edges with 4 Ce and 2 Bi. Through its 6 Te, Bi shares edges with 6 Ce. That count leaves out Rb.", "The magnetic order is undecided, since the states that were compared may fill their orbitals differently.", "Whether the band gap is direct is left open, since the calculated cell is nearly 4 copies of a smaller one, whose bands it folds together.", "Spin–orbit coupling changes the gap by at most a third, and on average narrows the direct gaps by under a third of the least one, so the bands are taken not to be inverted by it.", "Beside the open 4f shell of trivalent Ce, the gap in r²SCAN+rVV10 usually opens at the 4f levels, and one of this size was typically a third of HSE06's in our tests."], "on_the_method": {"known_error": "On compounds with a large volume per atom in our tests, it missed measured formation enthalpies by 0.06 eV per atom and volumes by 1.7% on average. Its competing phases and elements may have used any of our builds. Put on one zero, their energies agreed within 0.13 meV per atom in nine of ten, but about one magnetic run in fifty ended in another state."}}, "run_times": {"relaxation_and_ground_state": ["The learned potential PET-MAD, first guess at the structure, which DFT may not use (16 atoms): 10 s on 4 vCPUs (AMD EPYC).", "r²SCAN+rVV10 single point, 3 runs (16 atoms, spin-polarised): from 2.2 min (32 k-points, light settings) to 4.9 min (25 k-points, light settings) on 4 vCPUs (Intel Xeon), summing to 11 min.", "r²SCAN+rVV10 single point, 9 runs (spin-polarised): from 34 s (16 atoms, 36 k-points, light settings) to 51 min (32 atoms, 36 k-points) on 16 vCPUs (Intel Xeon), summing to 1.8 h.", "r²SCAN+rVV10 relaxation, 2 runs (16 atoms, spin-polarised): 2.4 min (4×4×4 k-mesh, 2 steps) and 4.1 min (50 k-points, 7 steps) on 16 vCPUs (Intel Xeon).", "r²SCAN+rVV10 relaxation, 2 runs (32 atoms, spin-polarised, 3 steps): 30 min (36 k-points) and 39 min (32 k-points) on 32 vCPUs (Intel Xeon).", "r²SCAN+rVV10 single point (16 atoms, 25 k-points, light settings): 22 s on 4 vCPUs (Intel Xeon).", "r²SCAN+rVV10 relaxation, with its SCF unconverged (32 atoms, 32 k-points, spin-polarised): 14 min on 16 vCPUs (Intel Xeon).", "r²SCAN+rVV10 single point with band energies, 3 runs (16 atoms, spin-polarised): from 90 s (4×4×4 k-mesh, bands at 8 k-points) to 2.2 min (25 k-points, bands at 13 k-points) on 16 vCPUs (Intel Xeon), summing to 5.4 min.", "r²SCAN+rVV10+SOC single point with band energies, 2 runs (16 atoms, 25 k-points): 8.9 min (with a search for the band edges over many further k-points) and 9.2 min (bands at 13 k-points) on 16 vCPUs.", "Together these used 78 vCPU-hours."]}}